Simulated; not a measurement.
{"material": "YAu on AlSb(110)", "family": "metallic compounds on III–V and II–VI semiconductors", "design": {"semiconductor": "AlSb", "face": "(110)", "contact": "YAu"}, "name": "YAu on AlSb(110)", "semiconductor": "AlSb", "semiconductor_face": "(110)", "contact": "YAu", "contact_structure": "relaxed from COD 1510318", "contact_space_group": "Pm-3m", "spin": "none, so any magnetic order is left out", "terminating_element": null, "segregated_element": null, "method": "Periodic cells of alternating semiconductor and contact, each with two interfaces and its own orientation of the contact, which takes the strain. The learned potential PET-MAD chose each cell's endings and arrangement. Our DFT code then relaxed all but the semiconductor's middle in r²SCAN (PAW, 480 eV). A barrier joins r²SCAN's Fermi level to the bulk's HSE06 band edges through the electrostatic potential in that middle, with spin–orbit coupling in the valence edge. It and the interface energy are means of the cell's two interfaces. The interface energy is against the bulk semiconductor and the strained contact, whose strain energy is the learned potential's, at the chemical potentials given, which are in the middle of any range that is left free, and against the pure element for any added atoms. That with no reservoir has each cell at the potentials that favour it least, of those that the two crystals allow. A relaxation has settled once its forces are under 0.12 eV/Å and the next step promises under 0.03 eV, or once they are under 0.35 eV/Å and two steps have gained under 0.03 eV.", "check_against_measurements": {"summary": "This method failed its comparison with measurements on such contacts. Against 47 published barriers of cleanly laid contacts on III–V crystals, nearly all pure metals and two on an antimony-covered face, it was 0.30 eV off (root mean square), and 0.19 eV too low on average. The difference between two contacts on one crystal was 0.22 eV off, which is worse than the 0.17 eV of predicting none, though the difference between two semiconductors under one metal did beat that. These compounds, the ordered alloys and interface energies are unchecked. So these values are this method's, and aren't known to be a real contact's.", "properties": {}}, "notes": ["every interface is clean and at 0 K; the search lets the outer 3 to 4 Å of each crystal mix, which for a reactive metal can take up most or all of the contact, as that may be only 11 Å thick", "the search is short and can miss the lowest arrangement, and the barriers have no image lowering or band bending", "the k-mesh is shifted to leave out the zone's centre, so states at a band's very edge aren't sampled; a negative barrier means that the Fermi level lies in the band, and its size is rough", "VASP supplied the band edges' small steps from the k-mesh to the true extrema, and the spin–orbit shift"], "caution": "Some of these results are doubtful; see the notes after them.", "electron_barrier_eV": 0.62, "hole_barrier_eV": 0.95, "hse06_band_gap_eV": 1.57, "interface_energy_J_per_m2": -0.14, "interface_energy_with_no_reservoir_J_per_m2": 0.69, "values_are": "means over the cells", "cells_without_a_result": 0, "barrier_standard_error_eV": 0.15, "barrier_standard_error_is": "from the difference between a cell's two interfaces", "chemical_potentials_against_the_elements_eV": {"Al": -0.27, "Sb": -0.27, "Y": -0.94, "Au": -0.94}, "cells": [{"contact_face": "(100)", "contact_strains_percent": [5.6, -0.5], "area_angstrom2": 81.0, "formula": "Al34Au24Sb40Y33", "electron_barrier_eV": 0.53, "hole_barrier_eV": 1.04, "interface_energy_J_per_m2": -0.31, "rough_electron_barriers_at_the_semiconductors_upper_and_lower_faces_from_the_field_in_its_middle_eV": [0.79, 0.26], "depth_of_the_deepest_atom_whose_bonding_differs_from_the_bulks_angstrom": 4.4, "k_mesh": [4, 4, 1], "largest_force_eV_per_angstrom": 0.084, "relaxation_settled": true, "thickest_mixed_layer_angstrom": 4.6, "contact_atoms": 57, "contact_atoms_over_3.6_angstrom_from_the_semiconductors": 29, "structure_from_the_learned_potential": {"lattice_angstrom": [[4.37, 6.18, 0.0], [-8.74, 6.18, 0.0], [-5.721, 0.24, 44.217]], "species": ["Au", "Au", "Au", "Au", "Au", "Au", "Y", "Sb", "Y", "Y", "Y", "Y", "Y", "Sb", "Sb", "Sb", "Y", "Sb", "Sb", "Sb", "Al", "Al", "Al", "Al", "Al", "Sb", "Sb", "Sb", "Al", "Al", "Al", "Al", "Sb", "Sb", "Sb", "Al", "Al", "Al", "Sb", "Sb", "Sb", "Al", "Al", "Al", "Sb", "Sb", "Sb", "Al", "Al", "Al", "Sb", "Sb", "Sb", "Al", "Al", "Al", "Sb", "Sb", "Sb", "Al", "Al", "Al", "Sb", "Sb", "Sb", "Sb", "Sb", "Sb", "Al", "Al", "Al", "Al", "Al", "Al", "Sb", "Sb", "Sb", "Al", "Sb", "Sb", "Y", "Y", "Y", "Sb", "Al", "Sb", "Sb", "Sb", "Y", "Y", "Y", "Y", "Al", "Al", "Y", "Au", "Au", "Au", "Au", "Au", "Au", "Y", "Y", "Y", "Y", "Y", "Y", "Au", "Au", "Au", "Au", "Au", "Au", "Y", "Y", "Y", "Y", "Y", "Y", "Au", "Au", "Au", "Au", "Au", "Au", "Y", "Y", "Y", "Y", "Y", "Y"], "cartesian_positions_angstrom": [[-2.072, 9.58, -16.059], [2.21, 3.13, -15.756], [-2.335, 6.363, -15.486], [-2.122, 2.946, -15.325], [0.046, 4.914, -14.863], [-4.308, 11.186, -14.889], [-4.28, 8.178, -14.262], [-4.572, 4.982, -14.534], [0.181, 1.723, -14.109], [-0.194, 7.93, -14.226], [2.179, 4.877, -12.909], [-2.011, 4.907, -12.664], [-6.789, 4.857, -12.534], [-6.343, 7.963, -11.996], [-2.315, 1.778, -12.16], [-2.247, 7.932, -11.995], [-0.032, 1.48, -10.261], [-4.434, 4.896, -10.087], [0.005, 4.741, -10.038], [-4.241, 10.824, -9.858], [-6.437, 9.427, -9.717], [-2.414, 3.236, -9.802], [-2.008, 9.221, -9.722], [-4.351, 6.131, -7.705], [-0.013, 6.104, -7.701], [2.158, 7.717, -7.688], [-6.537, 7.717, -7.641], [-2.167, 7.679, -7.599], [-4.361, 12.324, -7.578], [-2.185, 9.27, -5.463], [-6.555, 9.27, -5.463], [-2.185, 3.09, -5.463], [-4.37, 4.635, -5.463], [-4.37, 10.816, -5.463], [0.0, 4.635, -5.463], [-4.37, 6.18, -3.278], [-4.37, 12.361, -3.278], [0.0, 6.18, -3.278], [-2.185, 7.725, -3.278], [-6.555, 7.725, -3.278], [2.185, 7.725, -3.278], [-2.185, 9.27, -1.092], [-6.555, 9.27, -1.092], [-2.185, 3.09, -1.092], [-4.37, 4.635, -1.092], [-4.37, 10.816, -1.092], [0.0, 4.635, -1.092], [-4.37, 6.18, 1.092], [-8.74, 6.18, 1.092], [0.0, 6.18, 1.092], [-2.185, 7.725, 1.092], [-6.555, 7.725, 1.092], [2.185, 7.725, 1.092], [-2.185, 9.27, 3.278], [-6.555, 9.27, 3.278], [-2.185, 3.09, 3.278], [-4.37, 4.635, 3.278], [-4.37, 10.816, 3.278], [0.0, 4.635, 3.278], [-4.37, 6.18, 5.463], [-8.74, 6.18, 5.463], [0.0, 6.18, 5.463], [-2.185, 7.725, 5.463], [-6.555, 7.725, 5.463], [2.185, 7.725, 5.463], [-0.015, 4.556, 7.581], [-4.394, 10.79, 7.632], [-4.348, 4.597, 7.627], [-2.195, 9.297, 7.628], [-6.56, 9.226, 7.673], [-2.196, 3.007, 7.697], [-4.354, 12.315, 9.785], [-4.314, 6.17, 9.749], [-0.163, 6.042, 9.754], [-2.164, 7.885, 9.876], [-6.519, 7.798, 9.939], [-2.197, 1.531, 9.979], [-1.357, 4.641, 11.585], [-4.047, 11.106, 12.202], [-4.135, 4.85, 12.138], [0.069, 7.853, 12.318], [-4.175, 8.058, 12.295], [0.118, 1.91, 12.303], [0.429, 4.866, 13.64], [3.075, 4.53, 14.335], [-2.103, 1.942, 14.349], [-6.344, 7.99, 14.38], [-2.058, 8.041, 14.518], [-6.566, 5.007, 14.709], [-2.474, 4.97, 14.768], [0.772, 6.474, 16.362], [0.129, 2.543, 16.224], [-4.934, 11.334, 16.783], [-1.27, 9.072, 16.874], [-4.365, 8.145, 16.712], [-4.404, 5.194, 16.822], [-2.644, 10.985, 17.988], [-1.863, 6.2, 17.923], [1.588, 4.152, 18.121], [-3.627, 2.628, 18.343], [-1.185, 0.901, 18.34], [0.894, 6.527, 20.071], [-4.868, 10.537, 19.826], [-1.998, 8.519, 19.765], [-1.17, 3.689, 19.465], [-7.151, 7.504, 19.465], [-4.262, 5.489, 19.772], [-3.835, 3.109, 21.485], [-0.787, 0.831, 21.386], [-6.688, 5.03, 21.511], [-1.819, 5.9, 21.617], [1.218, 3.772, 21.33], [-4.551, 7.953, 21.458], [0.731, 6.302, 23.452], [-5.048, 10.636, 23.189], [-1.981, 8.624, 23.178], [-1.305, 3.242, 23.053], [-7.072, 7.564, 23.08], [-4.117, 5.506, 23.68], [-3.693, 2.663, 24.804], [-1.075, 0.781, 25.036], [-7.01, 5.044, 24.692], [-1.592, 6.519, 25.353], [1.339, 4.023, 25.142], [-4.286, 8.243, 25.052], [0.808, 6.549, 27.259], [-4.897, 10.684, 26.738], [-1.478, 9.447, 26.694], [-1.391, 3.568, 26.475], [-6.909, 7.53, 26.37], [-3.495, 6.446, 27.666]]}, "structure_relaxed_in_r2scan": {"lattice_angstrom": [[4.37, 6.18, 0.0], [-8.74, 6.18, 0.0], [-5.686, 0.133, 44.182]], "species": ["Au", "Au", "Au", "Au", "Au", "Au", "Y", "Sb", "Y", "Y", "Y", "Y", "Y", "Sb", "Sb", "Sb", "Y", "Sb", "Sb", "Sb", "Al", "Al", "Al", "Al", "Al", "Sb", "Sb", "Sb", "Al", "Al", "Al", "Al", "Sb", "Sb", "Sb", "Al", "Al", "Al", "Sb", "Sb", "Sb", "Al", "Al", "Al", "Sb", "Sb", "Sb", "Al", "Al", "Al", "Sb", "Sb", "Sb", "Al", "Al", "Al", "Sb", "Sb", "Sb", "Al", "Al", "Al", "Sb", "Sb", "Sb", "Sb", "Sb", "Sb", "Al", "Al", "Al", "Al", "Al", "Al", "Sb", "Sb", "Sb", "Al", "Sb", "Sb", "Y", "Y", "Y", "Sb", "Al", "Sb", "Sb", "Sb", "Y", "Y", "Y", "Y", "Al", "Al", "Y", "Au", "Au", "Au", "Au", "Au", "Au", "Y", "Y", "Y", "Y", "Y", "Y", "Au", "Au", "Au", "Au", "Au", "Au", "Y", "Y", "Y", "Y", "Y", "Y", "Au", "Au", "Au", "Au", "Au", "Au", "Y", "Y", "Y", "Y", "Y", "Y"], "cartesian_positions_angstrom": [[-2.085, 9.72, -16.035], [2.205, 3.141, -15.762], [-2.28, 6.252, -15.467], [-2.122, 2.928, -15.335], [0.081, 4.896, -14.814], [-4.331, 11.221, -14.884], [-4.245, 8.151, -14.319], [-4.565, 4.99, -14.488], [0.213, 1.745, -14.13], [-0.245, 7.98, -14.259], [2.202, 4.884, -12.886], [-1.99, 4.908, -12.648], [-6.8, 4.864, -12.546], [-6.302, 7.959, -11.999], [-2.346, 1.772, -12.163], [-2.248, 7.937, -11.978], [-0.027, 1.502, -10.326], [-4.432, 4.879, -10.069], [-0.009, 4.715, -10.041], [-4.246, 10.852, -9.847], [-6.42, 9.414, -9.734], [-2.448, 3.183, -9.804], [-2.026, 9.231, -9.734], [-4.357, 6.136, -7.717], [-0.016, 6.092, -7.725], [2.152, 7.714, -7.662], [-6.54, 7.725, -7.628], [-2.168, 7.685, -7.599], [-4.368, 12.344, -7.588], [-2.185, 9.27, -5.463], [-6.555, 9.27, -5.463], [-2.185, 3.09, -5.463], [-4.37, 4.635, -5.463], [-4.37, 10.816, -5.463], [0.0, 4.635, -5.463], [-4.37, 6.18, -3.278], [-4.37, 12.361, -3.278], [0.0, 6.18, -3.278], [-2.185, 7.725, -3.278], [-6.555, 7.725, -3.278], [2.185, 7.725, -3.278], [-2.185, 9.27, -1.092], [-6.555, 9.27, -1.092], [-2.185, 3.09, -1.092], [-4.37, 4.635, -1.092], [-4.37, 10.816, -1.092], [0.0, 4.635, -1.092], [-4.37, 6.18, 1.092], [-8.74, 6.18, 1.092], [0.0, 6.18, 1.092], [-2.185, 7.725, 1.092], [-6.555, 7.725, 1.092], [2.185, 7.725, 1.092], [-2.185, 9.27, 3.278], [-6.555, 9.27, 3.278], [-2.185, 3.09, 3.278], [-4.37, 4.635, 3.278], [-4.37, 10.816, 3.278], [0.0, 4.635, 3.278], [-4.37, 6.18, 5.463], [-8.74, 6.18, 5.463], [0.0, 6.18, 5.463], [-2.185, 7.725, 5.463], [-6.555, 7.725, 5.463], [2.185, 7.725, 5.463], [-0.008, 4.573, 7.578], [-4.384, 10.808, 7.624], [-4.344, 4.601, 7.615], [-2.194, 9.293, 7.646], [-6.551, 9.237, 7.685], [-2.186, 3.01, 7.708], [-4.351, 12.322, 9.802], [-4.296, 6.176, 9.744], [-0.16, 6.04, 9.77], [-2.156, 7.879, 9.871], [-6.499, 7.782, 9.923], [-2.181, 1.54, 9.975], [-1.305, 4.497, 11.535], [-4.056, 11.09, 12.188], [-4.043, 4.841, 12.083], [0.084, 7.846, 12.322], [-4.179, 8.06, 12.318], [0.203, 1.902, 12.337], [0.385, 4.887, 13.661], [3.023, 4.585, 14.299], [-2.067, 1.958, 14.3], [-6.326, 7.987, 14.416], [-2.042, 8.072, 14.51], [-6.601, 4.996, 14.732], [-2.496, 4.996, 14.768], [0.761, 6.55, 16.317], [0.11, 2.592, 16.231], [-5.017, 11.321, 16.78], [-1.289, 9.038, 16.915], [-4.348, 8.158, 16.715], [-4.416, 5.194, 16.83], [-2.694, 10.967, 17.942], [-1.846, 6.17, 17.977], [1.579, 4.175, 18.156], [-3.608, 2.669, 18.324], [-1.172, 0.892, 18.324], [0.887, 6.547, 20.034], [-4.862, 10.534, 19.849], [-1.994, 8.498, 19.819], [-1.151, 3.64, 19.576], [-7.144, 7.503, 19.505], [-4.25, 5.455, 19.785], [-3.848, 3.094, 21.536], [-0.767, 0.838, 21.389], [-6.694, 5.042, 21.496], [-1.837, 5.904, 21.59], [1.258, 3.834, 21.36], [-4.569, 7.943, 21.36], [0.704, 6.304, 23.394], [-5.045, 10.682, 23.197], [-2.022, 8.631, 23.192], [-1.28, 3.239, 23.087], [-7.025, 7.607, 23.063], [-4.115, 5.479, 23.652], [-3.682, 2.638, 24.79], [-1.1, 0.798, 25.022], [-7.019, 5.074, 24.685], [-1.578, 6.582, 25.38], [1.338, 4.081, 25.157], [-4.322, 8.15, 25.113], [0.87, 6.584, 27.136], [-4.904, 10.651, 26.716], [-1.488, 9.438, 26.663], [-1.376, 3.609, 26.476], [-7.042, 7.56, 26.364], [-3.516, 6.401, 27.612]]}}, {"contact_face": "(110)", "contact_strains_percent": [-0.5, -0.5], "area_angstrom2": 54.0, "formula": "Al21Au14Sb24Y18", "electron_barrier_eV": 0.7, "hole_barrier_eV": 0.87, "interface_energy_J_per_m2": 0.02, "rough_electron_barriers_at_the_semiconductors_upper_and_lower_faces_from_the_field_in_its_middle_eV": [0.56, 0.85], "depth_of_the_deepest_atom_whose_bonding_differs_from_the_bulks_angstrom": 4.3, "k_mesh": [4, 4, 1], "largest_force_eV_per_angstrom": 0.098, "relaxation_settled": true, "thickest_mixed_layer_angstrom": 2.7, "contact_atoms": 32, "contact_atoms_over_3.6_angstrom_from_the_semiconductors": 14, "structure_from_the_learned_potential": {"lattice_angstrom": [[0.0, 6.18, 0.0], [-8.74, 0.0, 0.0], [0.725, 1.297, 38.422]], "species": ["Y", "Y", "Y", "Au", "Au", "Au", "Au", "Sb", "Y", "Y", "Y", "Sb", "Al", "Al", "Sb", "Sb", "Al", "Al", "Sb", "Sb", "Al", "Al", "Al", "Sb", "Sb", "Al", "Al", "Sb", "Sb", "Al", "Al", "Sb", "Sb", "Al", "Al", "Sb", "Sb", "Al", "Al", "Sb", "Sb", "Al", "Al", "Sb", "Sb", "Al", "Al", "Sb", "Sb", "Sb", "Sb", "Al", "Al", "Y", "Y", "Y", "Sb", "Au", "Sb", "Y", "Au", "Y", "Au", "Y", "Au", "Y", "Y", "Y", "Au", "Au", "Au", "Y", "Y", "Y", "Au", "Au", "Au"], "cartesian_positions_angstrom": [[-6.735, 4.793, -15.899], [-3.802, 0.801, -15.611], [-1.003, 2.639, -15.576], [-0.954, 5.818, -15.431], [-6.811, 1.581, -15.389], [-3.794, 3.917, -15.37], [-5.37, 5.868, -13.537], [-8.139, 3.878, -13.282], [-5.252, 2.918, -12.892], [-2.312, 4.856, -12.671], [-8.049, 0.753, -12.477], [-2.424, 1.731, -12.063], [-4.934, 0.5, -11.192], [-6.606, 2.81, -10.023], [-8.6, 4.835, -9.96], [-4.344, 4.484, -9.818], [-1.955, 3.143, -9.755], [-4.41, 6.18, -7.648], [-2.178, 1.523, -7.652], [-6.58, 1.55, -7.65], [0.005, 6.151, -7.648], [-2.185, 3.09, -5.463], [-6.555, 3.09, -5.463], [-4.37, 4.635, -5.463], [0.0, 4.635, -5.463], [0.0, 0.0, -3.278], [-4.37, 0.0, -3.278], [-2.185, 1.545, -3.278], [-6.555, 1.545, -3.278], [-6.555, 3.09, -1.092], [-2.185, 3.09, -1.092], [0.0, 4.635, -1.092], [-4.37, 4.635, -1.092], [-4.37, 0.0, 1.092], [0.0, 0.0, 1.092], [-6.555, 1.545, 1.092], [-2.185, 1.545, 1.092], [-2.185, 3.09, 3.278], [-6.555, 3.09, 3.278], [-4.37, 4.635, 3.278], [0.0, 4.635, 3.278], [0.0, 0.0, 5.463], [-4.37, 0.0, 5.463], [-2.185, 1.545, 5.463], [-6.555, 1.545, 5.463], [-6.622, 3.174, 7.54], [-2.131, 3.049, 7.666], [-4.341, 4.651, 7.685], [-0.043, 4.691, 7.712], [-6.769, 1.534, 9.624], [-2.008, 1.492, 9.891], [-4.353, 0.04, 10.007], [-8.662, 5.876, 10.202], [-4.453, 3.225, 10.458], [-8.647, 3.052, 11.809], [-6.122, 6.084, 12.442], [-2.769, 4.792, 12.502], [-0.281, -0.008, 12.81], [-5.879, 2.935, 13.196], [-2.811, 1.6, 13.403], [-1.215, 3.748, 14.731], [-8.082, 1.562, 15.203], [-7.179, 4.818, 15.177], [-4.17, 4.46, 15.352], [-5.011, 1.147, 15.337], [-6.076, 6.087, 17.818], [-2.993, 1.758, 17.46], [-0.294, 4.203, 17.523], [-6.094, 2.979, 17.536], [-3.161, 4.9, 18.055], [-0.159, 1.052, 18.03], [-4.604, 3.859, 20.248], [-1.675, 6.079, 20.413], [-7.53, 2.142, 20.293], [-4.438, 0.868, 20.166], [-1.694, 2.971, 20.041], [-7.646, 5.159, 20.241]]}, "structure_relaxed_in_r2scan": {"lattice_angstrom": [[0.0, 6.18, 0.0], [-8.74, 0.0, 0.0], [0.685, 1.208, 38.445]], "species": ["Y", "Y", "Y", "Au", "Au", "Au", "Au", "Sb", "Y", "Y", "Y", "Sb", "Al", "Al", "Sb", "Sb", "Al", "Al", "Sb", "Sb", "Al", "Al", "Al", "Sb", "Sb", "Al", "Al", "Sb", "Sb", "Al", "Al", "Sb", "Sb", "Al", "Al", "Sb", "Sb", "Al", "Al", "Sb", "Sb", "Al", "Al", "Sb", "Sb", "Al", "Al", "Sb", "Sb", "Sb", "Sb", "Al", "Al", "Y", "Y", "Y", "Sb", "Au", "Sb", "Y", "Au", "Y", "Au", "Y", "Au", "Y", "Y", "Y", "Au", "Au", "Au", "Y", "Y", "Y", "Au", "Au", "Au"], "cartesian_positions_angstrom": [[-6.72, 4.804, -15.936], [-3.823, 0.821, -15.608], [-1.022, 2.627, -15.616], [-0.967, 5.833, -15.333], [-6.883, 1.531, -15.391], [-3.758, 3.954, -15.326], [-5.418, 5.905, -13.529], [-8.145, 3.88, -13.355], [-5.235, 2.944, -12.893], [-2.296, 4.821, -12.685], [-8.066, 0.773, -12.498], [-2.444, 1.705, -12.001], [-4.896, 0.527, -11.203], [-6.601, 2.816, -10.051], [-8.597, 4.829, -9.99], [-4.356, 4.49, -9.81], [-1.969, 3.159, -9.747], [-4.398, 6.182, -7.658], [-2.158, 1.526, -7.643], [-6.568, 1.562, -7.658], [0.02, 6.144, -7.663], [-2.185, 3.09, -5.463], [-6.555, 3.09, -5.463], [-4.37, 4.635, -5.463], [0.0, 4.635, -5.463], [0.0, 0.0, -3.278], [-4.37, 0.0, -3.278], [-2.185, 1.545, -3.278], [-6.555, 1.545, -3.278], [-6.555, 3.09, -1.092], [-2.185, 3.09, -1.092], [0.0, 4.635, -1.092], [-4.37, 4.635, -1.092], [-4.37, 0.0, 1.092], [0.0, 0.0, 1.092], [-6.555, 1.545, 1.092], [-2.185, 1.545, 1.092], [-2.185, 3.09, 3.278], [-6.555, 3.09, 3.278], [-4.37, 4.635, 3.278], [0.0, 4.635, 3.278], [0.0, 0.0, 5.463], [-4.37, 0.0, 5.463], [-2.185, 1.545, 5.463], [-6.555, 1.545, 5.463], [-6.616, 3.171, 7.55], [-2.148, 3.051, 7.67], [-4.342, 4.672, 7.681], [-0.046, 4.688, 7.693], [-6.771, 1.543, 9.618], [-2.047, 1.492, 9.893], [-4.411, 0.054, 10.022], [-8.662, 5.889, 10.179], [-4.478, 3.278, 10.496], [-8.647, 3.063, 11.853], [-6.096, 6.11, 12.499], [-2.707, 4.783, 12.554], [-0.253, 0.034, 12.738], [-5.885, 2.964, 13.226], [-2.838, 1.611, 13.412], [-1.247, 3.654, 14.821], [-8.078, 1.494, 15.224], [-7.184, 4.778, 15.215], [-4.167, 4.486, 15.36], [-5.002, 1.198, 15.349], [-6.044, 6.072, 17.794], [-2.989, 1.824, 17.47], [-0.266, 4.151, 17.552], [-6.112, 2.969, 17.537], [-3.132, 4.926, 18.084], [-0.162, 0.988, 18.076], [-4.584, 3.871, 20.246], [-1.654, 6.074, 20.47], [-7.49, 2.093, 20.288], [-4.39, 0.885, 20.185], [-1.659, 2.962, 20.059], [-7.633, 5.101, 20.168]]}}], "notes_on_the_results": {"notes": ["in cells 1 and 2 the two interfaces together are rich in the semiconductor's anions, as the search could choose among a face's endings and add atoms; a real contact with fewer to draw on could have another barrier", "in all of its cells the two crystals have mixed, so the interface isn't abrupt: the barrier there is that of the mixed layer found, and not of the contact's own crystal and face, and the interface energy includes the heat of that reaction, as far as this thin cell and short search let it go", "the search could add or remove atoms at the chemical potentials given, as if from a reservoir, and the interface energy includes what that gained; had the two crystals been their only source, with pure elements left over, the same cells would give 0.69 J/m², or less if those elements reacted in turn"]}, "run_times": ["structure search with the learned potential PET-MAD, 2 runs (77 to 131 atoms): 510 to 556 s each on 16 vCPUs (AMD EPYC, Intel Xeon).", "r²SCAN relaxation in our DFT code, 2 runs (77 to 131 atoms): 85 to 134 s each on 16 vCPUs (Intel Xeon).", "r²SCAN single point in our DFT code (131 atoms): 516 s on 60 vCPUs (Intel Xeon).", "r²SCAN single point in our DFT code (77 atoms): 68 s on 16 vCPUs (AMD EPYC)."]}